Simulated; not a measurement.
{"formula": "Sc2NiS", "space_group": "Cmcm", "property": "relaxed structure and formation energy", "method": {"name": "r²SCAN", "program": "dft", "known_error": "On compounds other than oxides and halides in our tests, it missed measured formation enthalpies by 0.06 eV per atom and volumes by 1.6% on average. Its competing phases and elements may have used any of our builds. Put on one zero, their energies agreed within 0.13 meV per atom in nine of ten, but about one magnetic run in fifty ended in another state."}, "notes": ["A learned potential took the relaxation's first steps, and DFT finished it. No distortion of lower symmetry was looked for, except any that an order of spins or orbitals brings, so the crystal may be unstable against one.", "The hull is built from a list of measured and predicted phases of these elements, in the same method. Most of those were relaxed by a learned potential and then loosely by DFT, which in a few left the potential's cell as it was.", "In our tests the cohesive energies of 22 transition metals missed by 0.4 eV per atom on average, and a compound carries its elements' errors in proportion.", "The states at the Fermi level are averaged over about 0.1 eV.", "A label such as Sc1 counts that element's sites, in the structure's order.", "Our list of phases has no other structure of this formula, so none was compared."], "structure": {"cell": {"a": 3.577, "b": 20.575, "c": 3.734}, "sites": [["Sc", "4c", 0, 0.0662, 0.25], ["Sc", "4c", 0, 0.3191, 0.25], ["Ni", "4c", 0, 0.4619, 0.25], ["S", "4c", 0, 0.192, 0.25]], "relaxed_in": "r²SCAN", "before_relaxation": {"source": "a calculated one from the Alexandria database", "space_group": "Cmcm", "cell": {"a": 3.586, "b": 20.841, "c": 3.72}, "sites": [["Sc", "4c", 0, 0.0679, 0.25], ["Sc", "4c", 0, 0.3166, 0.25], ["Ni", "4c", 0, 0.461, 0.25], ["S", "4c", 0, 0.1918, 0.25]]}}, "values": {"formation_energy_eV_per_atom": -1.271, "energy_above_hull_meV_per_atom": 24, "cohesive_energy_eV_per_atom": 5.19, "band_gap_eV": 0.0, "states_at_fermi_level_per_eV_per_atom": 0.79, "unenhanced_sommerfeld_coefficient_mJ_per_K2_per_mol_of_atoms": 1.85, "density_g_per_cm3": 4.37, "volume_Å3_per_atom": 17.18, "magnetic_order": "none", "dimensions_of_bonding": 3, "is_polar": false, "nearest_neighbours_Å": {"Ni–Ni": 2.44, "Sc–S": 2.59}, "neighbours": {"Sc1": "1 S at 2.59 Å, 6 Ni (4 at 2.65 and 2 at 2.79 Å) and 8 Sc (2 at 3.30, 4 at 3.50 and 2 at 3.58 Å)", "Sc2": "5 S (4 at 2.60 and 1 at 2.61 Å), 1 Ni at 2.94 Å and 6 Sc (4 at 3.50 and 2 at 3.58 Å)", "Ni": "2 Ni at 2.44 Å and 7 Sc (4 at 2.65, 2 at 2.79 and 1 at 2.94 Å)", "S": "6 Sc (1 at 2.59, 4 at 2.60 and 1 at 2.61 Å) [SSc₆ octahedron, angles 85 to 95°]"}, "lowest_mixture_of_other_formulas": [{"formula": "ScNi", "space_group": "Pm-3m", "share_of_atoms": 0.5, "formation_energy_eV_per_atom": -0.466, "structure_is_from": "the Materials Project"}, {"formula": "ScS", "space_group": "P6_3/mmc", "share_of_atoms": 0.5, "formation_energy_eV_per_atom": -2.123, "structure_is_by_analogy": true}], "energy_above_that_mixture_meV_per_atom": 24}, "notes_on_the_results": {"notes": ["Through its 1 S, Sc1 shares corners with 5 Sc (Sc–S–Sc 85 to 180°). Through its 5 S, Sc2 shares edges with 8 Sc, and corners with 9 Sc (Sc–S–Sc 85 to 180°). That count leaves out Ni.", "The formation energy is relative to hcp Sc (ferromagnetic in r²SCAN, unlike the real metal; the moments lower that metal by about 40 meV per Sc atom), ferromagnetic fcc Ni and orthorhombic S₈.", "The relaxed crystal is itself among the listed phases, one from Alexandria.", "No lower state came from starting with parallel or opposed spins."]}, "run_times": {"relaxation_and_ground_state": ["The learned potential PET-OMat, first guess at the structure, which DFT may not use (8 atoms): 7 s on 4 vCPUs (Intel Xeon).", "r²SCAN single point, 7 runs (8 atoms): from 8 s (240 k-points, light settings) to 23 s (240 k-points, spin-polarised, light settings) on 4 vCPUs (AMD EPYC), summing to 1.9 min.", "r²SCAN single point, 4 runs (16 atoms, 120 k-points, spin-polarised, light settings): 12 to 21 s each on 16 vCPUs (AMD EPYC), summing to 68 s.", "r²SCAN relaxation (8 atoms, 384 k-points, 6 steps): 13 s on 16 vCPUs (AMD EPYC).", "r²SCAN single point with band energies (8 atoms, 432 k-points, bands at 280 k-points): 9 s on 16 vCPUs (AMD EPYC).", "Together these used 32 vCPU-minutes."]}}